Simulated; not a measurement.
{"formula": "Cu2InAlTe4", "space_group": "I-4", "property": "point defect", "of": {"defect": "Te vacancy"}, "method": {"name": "DD-RSH-CAM supercell at one k-point, with the atoms held where r²SCAN+rVV10 left them after a search in PBEsol, and corrected for its size", "program": "VASP 6.6.1, with our DFT code for the band gap and the permittivities, and pydefect 0.10.1 for the correction", "known_error": "Seven anion vacancies' levels were 0.2 eV from measured ones on average."}, "notes": ["Charges from +2 to −2 were calculated, in a supercell of 48 atoms whose images lie 11.4 Å apart. There, at one mean-value k-point, away from Γ, VASP relaxed 15 defect structures with PBEsol, and then, with r²SCAN+rVV10, the best at each charge that the defect held. A relaxation stops, often at its first step in the second functional, once it is predicted to gain under 4 meV more in the first or 8 meV in the second, and that gain is counted. One that runs out of steps may have up to 50 meV left. The size correction (after Kumagai and Oba) uses a static permittivity of 11.6 to 11.9 by axis.", "Only the nearest neighbours are listed, so longer bonds may be left out.", "The remaining notes are on the crystal's structure and ground state.", "r²SCAN+rVV10 puts Cu's and Ag's filled d levels too high, so such a compound's gap is typically 0.6 to 1.1 eV too narrow, and can close.", "With spin–orbit coupling a gap in r²SCAN+rVV10 is usually too narrow, so it needn't be nearer the real one than the gap without."], "caution": "Some of these results are doubtful; see the notes after them.", "values": {"host_band_gap_eV": 1.91, "stable_charges": [2, 0, -2], "transition_levels": [{"charges": "+2/0", "above_valence_band_eV": 0.07, "below_conduction_band_eV": 1.83}, {"charges": "0/-2", "above_valence_band_eV": 1.38, "below_conduction_band_eV": 0.52}]}, "structure": {"cell": {"a": 6.106, "c": 12.182}, "sites": [["Cu", "2a", 0, 0, 0], ["Cu", "2c", 0, 0.5, 0.25], ["In", "2b", 0, 0, 0.5], ["Al", "2d", 0, 0.5, 0.75], ["Te", "8g", 0.2286, 0.2372, 0.1303]], "relaxed_in": "r²SCAN+rVV10", "starting_structure": "a calculated one, made by putting other elements into a structure from the Materials Project or the Crystallography Open Database and relaxing it with the learned potential PET-OMat"}, "ground_state": {"method": "r²SCAN+rVV10", "program": "our DFT code", "energy_above_hull_meV_per_atom": 2, "magnetic_order": "none"}, "notes_on_the_results": {"notes": ["VASP then ran DD-RSH-CAM on five of the defect's structures and on the perfect cell, with the atoms held. Those are the states that were stable in r²SCAN or might become so, and the hybrid hasn't tested any other charge. The valence-band top is the perfect cell's highest level, moved by r²SCAN's step from its k-point to the true top, and the gap of 1.9 eV is DD-RSH-CAM's by our DFT code. These values leave out spin–orbit coupling, which narrows the ground state's gap by 0.18 eV. DD-RSH-CAM's share of exact exchange falls from 100% at short range to 10% at long range, which is the inverse of the crystal's electronic permittivity, and is half way between at 0.4 Å. In our tests DD-RSH-CAM gives Cu₂O its measured gap, but makes those of CuCl, CuBr and CuI 0.5 to 0.8 eV too wide.", "As the Fermi level rises through the gap, the defect's charge goes from +2 to 0, then −2. (+2/0) lies 0.07 eV above the valence-band top and 1.83 eV below the conduction-band bottom. It takes more than one electron at once (negative U), and there the charge +1 lies 0.91 eV higher. (0/−2) lies 1.38 eV above the valence-band top and 0.52 eV below the conduction-band bottom. It takes more than one electron at once (negative U), and there the charge −1 lies 0.11 eV higher.", "Counting from the valence-band top, the study from r²SCAN+rVV10's energies, in HSE06's gap of 1.5 eV, has (0/−2) at 1.16 eV. That puts (0/−2) 0.39 eV below HSE06's conduction-band bottom.", "At a charge of +2, its 2 nearest Cu (at first 2.57 Å away) move about 0.6 Å outwards, its nearest Al (at first 2.64 Å away) moves about 0.7 Å outwards, and its nearest In (at first 2.80 Å away) moves about 0.65 Å outwards. At a charge of 0, its 2 nearest Cu (at first 2.57 Å away) move about 0.55 Å outwards, its nearest Al (at first 2.64 Å away) moves about 0.3 Å inwards, and its nearest In (at first 2.80 Å away) moves about 0.8 Å inwards. At a charge of −2, one In atom nearby moves 1.4 Å towards the site, and then has 2 Cu at 2.83 to 2.96 Å, 3 Te at 3.14 to 3.43 Å and 1 Al at 3.45 Å.", "That near the valence-band top, and at so high a charge, (+2/0) may not lie in the gap at all, given the error of the correction for the cell's size. Not every starting structure settled in the search for a distortion that traps an electron at a charge of +2, so a lower state at a charge of +1 may have been missed."]}, "run_times": {"this_property": ["Our DFT code, r²SCAN DFPT permittivity and Born charges with their ground state (8 atoms, 5×5×5 k-mesh, 7×7×7 k-mesh for the density and further k-points of its own for the field's response): 54 s on 16 vCPUs (AMD EPYC).", "Our DFT code, RPA@r²SCAN dielectric matrix at one q-point with its ground state (8 atoms, 4 k-points, 947 empty bands, 150 eV screening cutoff): 22 s on 16 vCPUs (AMD EPYC).", "Our DFT code, DD-RSH-CAM single point (8 atoms, 75 k-points): 74 s on 16 vCPUs (AMD EPYC).", "Our DFT code, DD-RSH-CAM's screened stand-in single point with band energies (8 atoms, 75 k-points, bands at 2 k-points): 1.7 min on 16 vCPUs (AMD EPYC).", "Our DFT code, r²SCAN single point, 2 runs (8 atoms): 8 s (4×4×4 k-mesh) and 15 s (200 k-points) on 4 vCPUs (AMD EPYC).", "Our DFT code, r²SCAN single point with band energies, 3 runs (8 atoms): from 12 s (4×4×4 k-mesh, bands at 23 k-points) to 22 s (4×4×4 k-mesh, bands at 62 k-points) on 4 vCPUs (AMD EPYC), summing to 46 s.", "Our DFT code, HSE06 single point with band energies (8 atoms, 75 k-points, bands at 2 k-points): 67 s on 16 vCPUs (AMD EPYC).", "Our DFT code, r²SCAN DFPT Γ-point phonons, permittivity and Born charges with their ground state (8 atoms, 5×5×5 k-mesh, 7×7×7 k-mesh for the density and further k-points of its own for the field's response): 89 s on 16 vCPUs (AMD EPYC).", "pydefect, finite-size charge corrections, 27 runs: 2 to 4 s each on 4 vCPUs, summing to 75 s.", "Its runs, timed or not, include those on the perfect crystal, and the semilocal search for the defect's structures."]}}